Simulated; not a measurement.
{"formula": "KAlTiO4", "space_group": "P31c", "property": "band gap", "method": {"name": "HSE06, without phonons or spin–orbit coupling, but for the values that name the coupling", "program": "dft"}, "values": {"band_gap_eV": 6.01, "gap_type": "direct", "valence_top_at": "Γ", "conduction_bottom_at": "Γ", "least_direct_gap_eV": 6.01, "band_gap_with_spin_orbit_eV": 6.01}, "structure": {"cell": {"a": 5.357, "c": 9.22}, "sites": [["K", "2a", 0, 0, 0], ["Al", "2b", "1/3", "2/3", 0.1813], ["Ti", "2b", "1/3", "2/3", 0.7968], ["O", "2b", "1/3", "2/3", 0.9918], ["O", "6c", 0.0062, 0.371, 0.2376]], "relaxed_in": "r²SCAN", "starting_structure": "a calculated one, made by putting other elements into a structure from the Materials Project or the Crystallography Open Database and relaxing it with the learned potential PET-OMat"}, "ground_state": {"method": "r²SCAN", "program": "dft", "energy_above_hull_meV_per_atom": 16, "band_gap_eV": 4.99, "magnetic_order": "none"}, "notes_on_the_results": {"notes": ["Spin–orbit coupling doesn't change the gap in r²SCAN on this structure, and so is taken not to change HSE06's."], "on_the_method": {"known_error": "In our tests on 35 oxides of early transition metals to which it gave over 4 eV, HSE06's gap was always wider than the measured one, mostly an edge of absorption, by 1.0 eV on average."}}, "run_times": {"this_property": ["HSE06 single point (14 atoms, 32 k-points): 15 s on 16 vCPUs (Intel Xeon Platinum 8488C).", "r²SCAN+SOC single point with band energies (14 atoms, 48 k-points, with a search for the band edges over many further k-points): 40 s on 16 vCPUs (Intel Xeon).", "Together these used 15 vCPU-minutes.", "Of these, the runs added for a study of the band edges with spin–orbit coupling (methods run: r²SCAN+SOC) used 11 vCPU-minutes.", "A calculation may also rest on runs that weren't added for it."]}}